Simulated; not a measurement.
{"formula": "Mg3ZnTe4", "space_group": "P-43m", "property": "Seebeck coefficient against doping and temperature", "of": {"carriers": "electrons"}, "method": {"name": "Boltzmann equation at a constant relaxation time, on r²SCAN's bands with spin–orbit coupling and without rVV10", "program": "The DFT code and BoltzTraP2 26.3.1"}, "notes": ["BoltzTraP2 interpolated the bands from 72 k-points that symmetry leaves distinct, and misses further points near the edges by about 1 meV.", "Each mass is that of one parabolic band with as many electrons and the same conductivity or Seebeck coefficient.", "While one sign of carrier conducts, the coefficient depends on how the relaxation time changes with energy, and not on its length. The second set of values has scattering in proportion to the density of states, which in doped crystals missed measurements by more, nearly always falling short, and sometimes had the wrong sign.", "Doping only moves the Fermi level in the static crystal's bands, which is crude at 10²¹ per cm³. Phonon drag and polarons are left out, and whether the crystal can be so doped or so heated isn't calculated.", "The remaining notes are on the crystal's structure and ground state.", "The gap in r²SCAN+rVV10 is typically 20 to 30% too narrow, by our tests.", "With spin–orbit coupling a gap in r²SCAN+rVV10 is usually too narrow, so it needn't be nearer the real one than the gap without."], "caution": "Some of these results are doubtful; see the notes after them.", "structure": {"cell": {"a": 6.352}, "sites": [["Mg", "3c", 0, 0.5, 0.5], ["Zn", "1a", 0, 0, 0], ["Te", "4e", 0.2421, 0.2421, 0.2421]], "relaxed_in": "r²SCAN+rVV10", "starting_structure": "a calculated one from the Alexandria database"}, "values": {"net_doping_per_cm3": [1e+18, 1e+19, 1e+20, 1e+21], "seebeck_coefficient_microvolt_per_K": {"300 K": [-361, -176, -53, null], "600 K": [-455, -262, -102, null], "900 K": [-515, -319, -146, null]}, "seebeck_coefficient_with_scattering_by_density_of_states_microvolt_per_K": {"300 K": [-296, -126, -23, null], "600 K": [-393, -203, -52, null], "900 K": [-447, -252, -81, null]}, "conductivity_over_relaxation_time_1e18_per_ohm_m_s": {"300 K": [0.11, 1.1, 9.5, null], "600 K": [0.11, 1.0, 9.1, null], "900 K": [0.096, 0.94, 8.4, null]}, "fermi_level_above_the_conduction_band_bottom_eV": {"300 K": [-0.04, 0.04, 0.2, null], "600 K": [-0.14, -0.01, 0.18, null], "900 K": [-0.27, -0.08, 0.15, null]}, "conductivity_mass_in_electron_masses": {"300 K": [0.25, 0.25, 0.3, null], "600 K": [0.27, 0.27, 0.31, null], "900 K": [0.29, 0.3, 0.34, null]}, "seebeck_mass_in_electron_masses": {"300 K": [0.35, 0.36, 0.39, null], "600 K": [0.37, 0.38, 0.4, null], "900 K": [0.39, 0.4, 0.42, null]}, "highest_power_factor_over_relaxation_time_1e10_W_per_m_K2_s": {"300 K": 3.7, "600 K": 9.9, "900 K": 22}, "doping_at_that_power_factor_per_cm3": {"300 K": 2e+19, "600 K": 5e+19, "900 K": 7e+20}, "seebeck_coefficient_at_that_power_factor_microvolt_per_K": {"300 K": -130, "600 K": -140, "900 K": -76}, "with_a_coefficient_of_at_least_100_microvolt_per_K": {"highest_power_factor_over_relaxation_time_1e10_W_per_m_K2_s": {"900 K": 18}, "doping_at_that_power_factor_per_cm3": {"900 K": 1e+20}, "seebeck_coefficient_at_that_power_factor_microvolt_per_K": {"900 K": -127}}, "gap_of_these_bands_eV": 2.18}, "ground_state": {"method": "r²SCAN+rVV10", "program": "dft", "energy_above_hull_meV_per_atom": 15, "magnetic_order": "none"}, "notes_on_the_results": {"notes": ["The bands have a gap of 2.18 eV, against a gap of 2.44 eV without spin–orbit coupling.", "Within 0.3 eV of their bottom, the conduction bands have minima at R (one valley) and at Γ (one valley, 0.02 eV higher). Valleys with a barrier of under 15 meV between them count as one.", "A null Seebeck coefficient at one doping is where the Fermi level would lie over 0.5 eV beyond the gap, which wasn't calculated.", "The highest power factor is sought among the dopings of 10¹⁷ to 10²¹ per cm³ that give the coefficient the carriers' own sign, and leave the Fermi level within 0.5 eV of the gap. At 900 K it is still rising at one of those limits. At 900 K its coefficient is under 100 μV/K in size, so the carriers' own conduction of heat would leave a poor thermoelectric."], "on_the_method": {"known_error": "In our only tests with gaps over 1 eV in r²SCAN, on three oxides and TiCoSb, whose gaps reach 2.2 eV, it fell short of all 14 measured coefficients, typically by a third."}}, "run_times": {"this_property": ["r²SCAN single point, 2 runs (8 atoms): 8 s (32 k-points) and 9 s (256 k-points) on 4 vCPUs.", "r²SCAN single point with band energies, 2 runs (8 atoms, 32 k-points): 8 s (bands at 19 k-points) and 8 s (bands at 4 k-points) on 4 vCPUs.", "r²SCAN+SOC single point with band energies, 3 runs (8 atoms, 32 k-points): from 14 s (bands at 22 k-points) to 26 s (bands at 59 k-points) on 16 vCPUs (AMD EPYC), summing to 55 s.", "BoltzTraP2, band interpolation and Boltzmann transport (8 atoms, 26 bands, 72 irreducible k-points): 8 s on 4 vCPUs (AMD EPYC).", "BoltzTraP2, band interpolation and search for valleys (8 atoms, 26 bands, 72 irreducible k-points): 3 s on 4 vCPUs (AMD EPYC).", "Together these used 18 vCPU-minutes."]}}